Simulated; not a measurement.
{"formula": "TmScO2Te", "space_group": "P2_1/m", "property": "Bader charges", "method": {"name": "r²SCAN, with Bader's analysis of the density", "program": "our DFT code", "known_error": "In our tests on ten compounds of lanthanides with 4f in the core, our DFT code's charge on the lanthanide was 0.03 to 0.08 e higher than VASP's, and no other element's differed by more."}, "notes": ["A Bader charge is not an oxidation state: in a salt it's usually smaller, and in an alloy it also counts how the atoms share the space.", "Our own script averages the atoms' charges, and gives any maximum of the density on a bond between two like atoms of a non-metal or metalloid to those atoms.", "The values leave out spin–orbit coupling.", "The remaining notes are on the crystal's structure and ground state.", "Tm is calculated as trivalent, with its 4f electrons held in the core, so their moment and levels are left out. Its PAW file is pslibrary's, regenerated with an added f projector that was set by agreement with VASP.", "Tm's empty 4f level may really lie below the conduction band, and narrow the gap.", "The gap in r²SCAN is typically 20 to 30% too narrow, by our tests.", "With spin–orbit coupling a gap in r²SCAN is usually too narrow, so it needn't be nearer the real one than the gap without.", "The ground state's values with spin–orbit coupling are our DFT code's without it, plus the changes that VASP finds in r²SCAN, since our DFT code can't add it with our PAW files that hold 4f electrons in the core."], "caution": "The crystal's structure or ground state is in some doubt; see the notes after the results.", "values": {"mean_charges_e": {"Tm": 2.08, "Sc": 2.0, "O": -1.39, "Te": -1.29}, "mean_basin_volumes_Å3": {"Tm": 13.6, "Sc": 9.8, "O": 13.2, "Te": 41.1}}, "structure": {"cell": {"a": 6.556, "b": 3.947, "c": 7.372, "beta": 107.6}, "sites": [["Tm", "2e", 0.1721, 0.25, 0.4249], ["Sc", "2e", 0.1462, 0.25, 0.9128], ["O", "2e", 0.9805, 0.25, 0.6275], ["O", "2e", 0.9848, 0.25, 0.1134], ["Te", "2e", 0.5423, 0.25, 0.2489]], "relaxed_in": "r²SCAN", "starting_structure": "a calculated one from the Alexandria database"}, "ground_state": {"method": "r²SCAN", "program": "our DFT code", "energy_above_hull_meV_per_atom": 0, "magnetic_order_without_4f_moments": "none"}, "notes_on_the_results": {"notes": ["The remaining notes are on the crystal's structure and ground state.", "The ground state's band edges weren't searched for again with spin–orbit coupling, so its gap with that may be too wide."]}, "run_times": {"this_property": ["Our DFT code, r²SCAN single point with Bader charges (10 atoms, 210 k-points): 28 s on 4 vCPUs (Intel Xeon)."]}}